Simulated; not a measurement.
{"formula": "K3InAs2", "space_group": "Ibam", "property": "band gap", "method": {"name": "HSE06, without phonons or spin–orbit coupling, but for the values that name the coupling", "program": "dft", "known_error": "In our tests on 150 semiconductors to which it gave 1 to 4 eV, HSE06 missed the measured gap by 0.3 eV on average, and was up to about 1 eV too narrow in ionic ones."}, "notes": ["HSE06's band edges were sought on its k-mesh, at points where the ground state's bands lie at or near their edges, and where its own levels pointed to a narrower gap. So a place that symmetry doesn't fix is usually taken from those bands, and is only rough.", "Coordinates of k are in the reciprocal axes of the conventional cell."], "values": {"band_gap_eV": 1.29, "gap_type": "indirect, but nearly direct", "valence_top_at": "near k = (0, 0.43, 0)", "conduction_bottom_at": "Γ", "least_direct_gap_eV": 1.3, "least_direct_gap_at": "Γ", "band_gap_with_spin_orbit_eV": 1.28}, "structure": {"cell": {"a": 7.742, "b": 14.763, "c": 6.914}, "sites": [["K", "4a", 0, 0, 0.25], ["K", "8j", 0.2056, 0.3192, 0], ["In", "4b", 0.5, 0, 0.25], ["As", "8j", 0.1936, 0.6001, 0]], "relaxed_in": "r²SCAN+rVV10", "starting_structure": "a calculated one, made by putting other elements into a structure from the Materials Project or the Crystallography Open Database and relaxing it with the learned potential PET-OMat"}, "ground_state": {"method": "r²SCAN+rVV10", "program": "dft", "energy_above_hull_meV_per_atom": 0, "band_gap_eV": 0.96, "magnetic_order": "none"}, "notes_on_the_results": {"notes": ["At their nearest, the two edges' k-points lie 0.18 Å⁻¹ apart.", "The gap with spin–orbit coupling is HSE06's, less the 0.01 eV that the coupling takes from the gap in r²SCAN on this structure."]}, "run_times": {"this_property": ["HSE06 single point with band energies (12 atoms, 48 k-points, bands at 5 k-points): 22 s on 16 vCPUs (AMD EPYC).", "r²SCAN single point, 2 runs (12 atoms): 9 s (32 k-points) and 10 s (96 k-points) on 4 vCPUs (AMD EPYC).", "r²SCAN single point with band energies, 2 runs (12 atoms, 32 k-points): 30 s (bands at 30 k-points) and 39 s (bands at 11 k-points) on 4 vCPUs.", "r²SCAN+SOC single point with band energies (12 atoms, 32 k-points, with a search for the band edges over many further k-points): 28 s on 16 vCPUs (Intel Xeon).", "Together these used 19 vCPU-minutes.", "Of these, the runs added for a study of the band edges with spin–orbit coupling (methods run: r²SCAN, r²SCAN+SOC) used 13 vCPU-minutes.", "A calculation may also rest on runs that weren't added for it."]}}